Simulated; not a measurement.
{"formula": "Mg6Rh5Sn", "space_group": "Immm", "property": "relaxed structure and formation energy", "method": {"name": "r²SCAN", "program": "dft", "known_error": "On alloys and other crystals with few anions or none in our tests, it missed measured formation enthalpies by 0.05 eV per atom and volumes by 1.5% on average. Its competing phases and elements may have used any of our builds. Put on one zero, their energies agreed within 0.13 meV per atom in nine of ten, but about one magnetic run in fifty ended in another state."}, "notes": ["A learned potential took the relaxation's first steps, and DFT finished it. No distortion of lower symmetry was looked for, except any that an order of spins or orbitals brings, so the crystal may be unstable against one.", "The values with spin–orbit coupling rest on a further run, with no atom moved. All the others leave it out.", "The hull is built from a list of measured and predicted phases of these elements, in the same method. Most of those were relaxed by a learned potential and then loosely by DFT, which in a few left the potential's cell as it was.", "In our tests the cohesive energies of 22 transition metals missed by 0.4 eV per atom on average, and a compound carries its elements' errors in proportion.", "The states at the Fermi level are averaged over about 0.1 eV.", "A label such as Mg1 counts that element's sites, in the structure's order.", "The formation energy is relative to hcp Mg, fcc Rh and grey Sn.", "Our list of phases has no other structure of this formula, so none was compared.", "r²SCAN puts grey tin, the reference for Sn, about 0.1 eV per atom too far below white tin, the metal (against the real difference in Mehl et al., arXiv:2010.07168). So a metal's formation energy can be about 0.1 eV too high for each Sn atom, as our fit to measured intermetallics also finds, with a wide scatter. That changes its energy above the hull only where elemental Sn is a competing phase."], "structure": {"cell": {"a": 4.397, "b": 6.547, "c": 13.002}, "sites": [["Mg", "4g", 0, 0.2145, 0], ["Mg", "8l", 0, 0.2702, 0.3237], ["Rh", "2b", 0, 0.5, 0.5], ["Rh", "4i", 0, 0, 0.1715], ["Rh", "4j", 0.5, 0, 0.3506], ["Sn", "2c", 0.5, 0.5, 0]], "relaxed_in": "r²SCAN", "before_relaxation": {"source": "a calculated one from the Alexandria database", "space_group": "Immm", "cell": {"a": 4.444, "b": 6.568, "c": 13.179}, "sites": [["Mg", "4g", 0, 0.2148, 0], ["Mg", "8l", 0, 0.2697, 0.3233], ["Rh", "2b", 0, 0.5, 0.5], ["Rh", "4i", 0, 0, 0.1711], ["Rh", "4j", 0.5, 0, 0.3509], ["Sn", "2c", 0.5, 0.5, 0]]}}, "values": {"formation_energy_eV_per_atom": -0.478, "energy_above_hull_meV_per_atom": 68, "cohesive_energy_eV_per_atom": 3.87, "band_gap_eV": 0.0, "states_at_fermi_level_per_eV_per_atom": 0.25, "unenhanced_sommerfeld_coefficient_mJ_per_K2_per_mol_of_atoms": 0.59, "density_g_per_cm3": 6.91, "volume_Å3_per_atom": 15.59, "magnetic_order": "none", "formation_energy_with_spin_orbit_eV_per_atom": -0.475, "band_gap_with_spin_orbit_eV": 0.0, "states_at_fermi_level_with_spin_orbit_per_eV_per_atom": 0.25, "dimensions_of_bonding": 3, "is_polar": false, "nearest_neighbours_Å": {"Mg–Rh": 2.61, "Mg–Sn": 2.89}, "neighbours": {"Mg1": "6 Rh (2 at 2.61, 2 at 2.64 and 2 at 2.70 Å), 5 Mg (1 at 2.81 and 4 at 3.18 Å) and 2 Sn at 2.89 Å", "Mg2": "7 Rh at 2.65 to 2.84 Å, 1 Sn at 2.90 Å and 5 Mg (2 at 2.93, 1 at 3.01 and 2 at 3.18 Å)", "Rh1": "8 Mg (4 at 2.61 and 4 at 2.74 Å), 4 Rh at 3.13 Å and 2 Sn at 3.27 Å", "Rh2": "8 Mg (2 at 2.64, 2 at 2.65 and 4 at 2.66 Å) and 6 Rh (2 at 3.13, 2 at 3.20 and 2 at 3.29 Å)", "Rh3": "8 Mg (2 at 2.70, 2 at 2.72 and 4 at 2.84 Å) and 2 Sn at 2.93 Å", "Sn": "8 Mg (4 at 2.89 and 4 at 2.90 Å) and 6 Rh (4 at 2.93 and 2 at 3.27 Å)"}, "lowest_mixture_of_other_formulas": [{"formula": "Mg2Rh", "space_group": "I4/mmm", "share_of_atoms": 0.5, "formation_energy_eV_per_atom": -0.429, "structure_is_from": "the Materials Project"}, {"formula": "Mg2Rh3Sn", "space_group": "P-3m1", "share_of_atoms": 0.5, "formation_energy_eV_per_atom": -0.664, "structure_is_from": "OQMD"}], "energy_above_that_mixture_meV_per_atom": 68}, "notes_on_the_results": {"notes": ["No lower state came from starting with parallel spins."]}, "run_times": {"relaxation_and_ground_state": ["The learned potential PET-MAD, first guess at the structure, which DFT may not use (12 atoms): 12 s on 4 vCPUs (AMD EPYC).", "r²SCAN single point, 5 runs (12 atoms): from 8 s (160 k-points, light settings) to 24 s (160 k-points, spin-polarised, light settings) on 4 vCPUs, summing to 86 s.", "r²SCAN relaxation (12 atoms, 192 k-points, 5 steps): 10 s on 16 vCPUs (AMD EPYC).", "r²SCAN single point with band energies (12 atoms, 243 k-points, bands at 193 k-points): 12 s on 16 vCPUs (AMD EPYC).", "r²SCAN single point with density of states (12 atoms, 135 k-points, 1,080-point k-mesh for the density of states): 12 s on 16 vCPUs (AMD EPYC).", "r²SCAN+SOC single point with density of states (12 atoms, 135 k-points, 1,080-point k-mesh for the density of states): 35 s on 16 vCPUs (AMD EPYC).", "Together these used 25 vCPU-minutes."]}}